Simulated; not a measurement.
{"material": "A monolayer of SnTe, of SnS's type, at −2% strain along y (with x held)", "series": ["A monolayer of SnTe: the strain along y (with x held) changes"], "method": "Plane-wave PAW DFT in VASP, with static nuclei and a dipole correction, for a free-standing layer. It's relaxed in r²SCAN+rVV10 at 500 eV and 10×10 k-points, and everything is relaxed again in each of r²SCAN, PBEsol and LDA. In r²SCAN+rVV10, in which some of its forms have small gaps, the energies of its path and forms are instead from single points on those structures, with 20×20 k-points. The strain is from each method's own relaxed lattice (positive is tensile), and is held. No larger cell was tried, so an antipolar or other form could lie lower. HSE06 gives single points on the r²SCAN+rVV10 structures, at 500 eV and 10×10 k-points. Levels are generalised Kohn–Sham ones, on the mesh and the lines of symmetry, or for HSE06 on its mesh and at the main method's edges and valleys. Spin–orbit coupling is left out unless it's named, and starts with spin were tried in r²SCAN+rVV10. The layer's type of structure is assumed, and it may never have been made in that form. The polar form is tested by shaking it and relaxing it again without symmetry, in one cell. A reversal is the same in every cell, on the polar form's lattice. Its path is a climbing-image elastic band without symmetry, by way of the lowest of several forms that lie midway between the polarities. Any other of those that lies under that band's top gets a band too, and the lowest top, to within 1%, is the barrier. It's tested for a lower way beside it, by its curvatures or, if it's a midway form, by a shake. HSE06's barrier is only the highest of its energies at the summits and wells of r²SCAN+rVV10's path, and not its own saddle's. Real layers switch by nuclei and moving walls, so the barrier gives no coercive field or Curie temperature. The FFT grids are set by hand, so that compared runs share them, and VASP warns wherever one is under its accurate size.", "definitions": "The layer has two puckered planes, in a rectangular cell of 4 atoms. Its polar shift is the metals' along x (armchair), against the chalcogens that they face across the layer. The polarisation is the dipole per area, from Berry phases on the straight way from no shift, and the effective charge is a metal's share of that dipole over the shift. The barrier is the top of the path over the polar form, with that form's lattice held.", "known_errors": ["Against measurements, r²SCAN+rVV10's mean absolute error, as a share of their mean, is 0.4% for lattice constants (16 values; 8% in changes between like cases, with 15 of 16 the right way; mark met); 21% for polar displacements in the types of NbOI₂ and CuInP₂S₆ (8 values, mostly too low; 33% in changes between like cases, with 5 of 5 the right way; mark missed); 5% for the metals' pairing in NbOI₂'s type (3 values, mostly too high; 16% in changes between like cases, with 3 of 3 the right way; mark met); and it's right on whether one cell is polar, antipolar or centred for 17 of 17 compounds (mark met). The marks are our own, and were set beforehand. Nearly all those measurements are of bulk crystals, and some at room temperature. They don't include the lattices of SnS, SnSe, GeS or GeSe, on which the methods differ far more.", "Polarisations and barriers weren't checked against measurements. In an early sample of these monolayers, r²SCAN+rVV10's barriers differ from the RPA's by 4.6% (4 cases, mostly above, and 8% at worst). A barrier depends steeply on the lattice. Repeats with other shakes and four times the search found no lower form, and moved the relaxed barriers by up to 0.2 meV a cell in SnS, GeSe and In₂Se₃, and 2.5 meV (0.9%) in CuInP₂S₆.", "In an early sample, Quantum ESPRESSO differs from VASP by 0.1% (2 cases, mostly below, and 0.8% at worst) in the polarisation, and 3.0% (2 cases, and 47% at worst) in the barrier. Each such percentage is the sum of the differences' sizes over the sum of the values'. A later case can differ by more than the sample's worst.", "Band edges and gaps weren't checked against measurements. These methods' gaps, HSE06's included, are usually under a free layer's quasiparticle gap."], "doubts": ["Some of these results are doubtful; see the notes after them."], "verdict": {"r²SCAN+rVV10": "The polar form is a local minimum.", "r²SCAN": "The polar form is a local minimum.", "PBEsol": "It has no polar well of 0.1 meV a cell or more.", "LDA": "It has no polar well of 0.1 meV a cell or more.", "methods_agree_on_whether_it_has_a_stable_polar_form": "no"}, "form_relaxed_from_a_polar_start": {"r²SCAN+rVV10": {"lattice_A": [4.605, 4.411], "thickness_A": 3.08, "polar_shift_A": 0.194}, "r²SCAN": {"lattice_A": [4.689, 4.415], "thickness_A": 3.03, "polar_shift_A": 0.264}, "PBEsol": {"lattice_A": [4.473, 4.384], "thickness_A": 3.18, "polar_shift_A": 0.001}, "LDA": {"lattice_A": [4.436, 4.347], "thickness_A": 3.15, "polar_shift_A": 0.0}, "r²SCAN+rVV10_bonds_A": ["Sn: 1 Te at 2.90, 2 Te at 3.06, 2 Te at 3.34"], "tension_along_x_and_y_N_per_m": {"r²SCAN+rVV10": [-0.39, -0.92], "r²SCAN": [-0.35, -0.86], "PBEsol": [-0.58, -1.03], "LDA": [-0.63, -1.1]}, "polarisation_pC_per_m": {"r²SCAN+rVV10": 217.0, "r²SCAN": 270.0}, "effective_charge_e": {"r²SCAN+rVV10": 7.1, "r²SCAN": 6.6}, "gap_eV": {"r²SCAN+rVV10": 0.621, "r²SCAN": 0.741, "PBEsol": 0.317, "PBEsol with spin–orbit coupling": 0.204, "LDA": 0.275}, "valence_and_conduction_edges_against_the_vacuum_above_eV": {"r²SCAN+rVV10": [-3.986, -3.365], "r²SCAN": [-4.078, -3.337], "PBEsol": [-3.779, -3.462], "PBEsol with spin–orbit coupling": [-3.746, -3.542], "LDA": [-3.884, -3.609]}, "their_places": {"r²SCAN+rVV10": ["0.80 of the way from Γ to X", "0.83 of the way from Γ to Y"], "PBEsol with spin–orbit coupling": ["0.80 of the way from Γ to X", "0.80 of the way from Γ to Y"]}}, "other_forms'_energies_on_that_lattice_meV_per_cell": {"with no polar shift": {"r²SCAN+rVV10": 9.72, "r²SCAN": 31.93, "PBEsol": 0.0, "LDA": 0.0}, "with the shift turned along y": {"r²SCAN+rVV10": "relaxes to no shift", "r²SCAN": 31.1}, "with the cell's two metals shifted opposite ways": {"r²SCAN+rVV10": "relaxes to no shift", "r²SCAN": "relaxes to no shift", "PBEsol": "relaxes to no shift", "LDA": "relaxes to no shift"}, "relaxed from a start with the two planes slid opposite ways, and the metals close together between the chalcogens": {"r²SCAN+rVV10": 108.07, "r²SCAN": 91.2, "PBEsol": 203.12, "LDA": 206.25}}, "reversal_with_the_lattice_held": {"methods_agree_that_the_top_is_above_the_polar_form": "yes", "route": {"r²SCAN+rVV10": "By the form with no polar shift, which is its top to within 0.5 meV.", "r²SCAN": "By the form with the shift turned along y, which is its top to within 0.5 meV."}, "r²SCAN+rVV10_path": {"note": "The second half is the first one's image.", "distance_over_all_atoms_A": [0.0, 0.03, 0.08, 0.11, 0.15, 0.2], "energy_meV_per_cell": [0.0, 0.6, 3.4, 6.1, 8.5, 9.7], "polar_shift_A": [0.19, 0.16, 0.12, 0.09, 0.05, 0.0], "bonds_at_the_top_A": ["Sn: 1 Te at 2.89, 4 Te at 3.19"], "largest_force_left_at_the_top_eV_per_A": 0.002}}, "r²SCAN+rVV10_structure_relaxed_from_a_polar_start": {"cell_A": [[4.6051, 0.0, 0.0], [0.0, 4.4105, 0.0], [0.0, 0.0, 18.0]], "fractional_positions": {"Sn": "0.0635 0.0000 0.5754; 0.5635 0.5000 0.4246", "Te": "0.5213 0.5000 0.5855; 0.0213 0.0000 0.4145"}}, "notes_on_the_results": {"doubts": ["HSE06's barrier isn't given, since at its coarser settings r²SCAN+rVV10's is 10.91 meV, in place of 9.72.", "HSE06's energy with no polar shift isn't given, since at its coarser settings r²SCAN+rVV10's is 10.91 meV, in place of 9.72."]}, "run_times": ["r²SCAN+rVV10 relaxation in VASP (4 atoms): 463 s on 32 vCPUs (AMD EPYC).", "r²SCAN+rVV10 relaxation in VASP, 8 runs (4 atoms): 150 to 884 s each on 16 vCPUs (AMD EPYC).", "r²SCAN+rVV10 single point and bands in VASP (4 atoms): 98 s on 32 vCPUs (Intel Xeon).", "r²SCAN+rVV10 elastic band in VASP (4 atoms): 1,803 s on 32 vCPUs (AMD EPYC).", "r²SCAN+rVV10 Berry phases in VASP (4 atoms): 537 s on 32 vCPUs (Intel Xeon).", "r²SCAN+rVV10 single points in VASP, 10 runs (4 atoms): 96 to 244 s each on 32 vCPUs (AMD EPYC, Intel Xeon).", "r²SCAN relaxation in VASP, 8 runs (4 atoms): 206 to 1,141 s each on 16 vCPUs (AMD EPYC, Intel Xeon).", "r²SCAN single point and bands in VASP (4 atoms): 91 s on 32 vCPUs (Intel Xeon).", "r²SCAN elastic band in VASP (4 atoms): 825 s on 32 vCPUs (AMD EPYC).", "r²SCAN Berry phases in VASP (4 atoms): 433 s on 32 vCPUs (AMD EPYC).", "PBEsol relaxation in VASP, 5 runs (4 atoms): 50 to 445 s each on 8 vCPUs (AMD EPYC, Intel Xeon).", "PBEsol single point and bands in VASP (4 atoms): 134 s on 16 vCPUs (AMD EPYC).", "PBEsol single point and bands with spin–orbit coupling in VASP (4 atoms): 360 s on 32 vCPUs (Intel Xeon).", "PBEsol relaxation in VASP (4 atoms): 478 s on 16 vCPUs (AMD EPYC).", "LDA relaxation in VASP, 5 runs (4 atoms): 38 to 740 s each on 8 vCPUs (AMD EPYC, Intel Xeon).", "LDA single point and bands in VASP (4 atoms): 75 s on 16 vCPUs (Intel Xeon).", "LDA relaxation in VASP (4 atoms): 402 s on 16 vCPUs (AMD EPYC).", "HSE06 single point in VASP, 2 runs (4 atoms): 2,518 to 7,291 s each on 32 vCPUs (AMD EPYC).", "r²SCAN+rVV10 single points with spin in VASP, 2 runs (4 atoms): 371 to 448 s each on 16 vCPUs (AMD EPYC).", "HSE06 Berry phases in VASP (4 atoms): 7,664 s on 16 vCPUs (AMD EPYC)."]}